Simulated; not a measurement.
{"formula": "Rb3PrSm2Te6", "space_group": "C2/m", "property": "relaxed structure and formation energy", "method": {"name": "r²SCAN+rVV10", "program": "our DFT code"}, "notes": ["A learned potential took the relaxation's first steps, and DFT finished it. No distortion of lower symmetry was looked for, except any that an order of spins or orbitals brings, so the crystal may be unstable against one.", "The hull is built from a list of measured and predicted phases of these elements, in the same method. Most of those were relaxed by a learned potential and then loosely by DFT, which in a few left the potential's cell as it was.", "A label such as Rb1 counts that element's sites, in the structure's order.", "The formation energy is relative to bcc Rb, double hcp Pr, rhombohedral Sm and trigonal Te.", "Our list of phases has no other structure of this formula, so none was compared.", "Pr and Sm are calculated as trivalent, with their 4f electrons held in the core, so those moments and levels are left out. Their PAW files are pslibrary's, regenerated with an added f projector that was set by agreement with VASP.", "Holding 4f in the core leaves false steps in formation energy from one lanthanide to the next. The energy above the hull mostly cancels these steps. A frozen 4f shell overstates the lanthanides' contraction. In our r²SCAN tests against measured cells, insulators' volumes were typically 2% too large with Pr or Nd and 1 to 2% too small with Dy to Tm, against 0.5% too large with Y, La or Lu. Sm's empty 4f level may really lie below the conduction band, and narrow the gap.", "The gap in r²SCAN+rVV10 is typically 20 to 30% too narrow, by our tests."], "values": {"formation_energy_eV_per_atom": -1.669, "energy_above_hull_meV_per_atom": 1, "band_gap_eV": 1.54, "gap_is_direct": false, "least_direct_gap_eV": 2.08, "density_g_per_cm3": 5.27, "volume_Å3_per_atom": 38.43, "magnetic_order_without_4f_moments": "none", "dimensions_of_bonding": 3, "is_polar": false, "nearest_neighbours_Å": {"Sm–Te": 3.16, "Pr–Te": 3.2, "Rb–Te": 3.6}, "neighbours": {"Rb1": "6 Te (2 at 3.60 and 4 at 3.64 Å) [RbTe₆ octahedron, angles 78 to 102°]", "Rb2": "6 Te (2 at 3.61, 2 at 3.63 and 2 at 3.64 Å) [RbTe₆ octahedron, angles 78 to 102°]", "Pr": "6 Te at 3.20 Å [PrTe₆ octahedron, angles 87 to 93°]", "Sm": "6 Te at 3.16 Å [SmTe₆ octahedron]", "Te1": "2 Sm at 3.16 Å, 1 Pr at 3.20 Å and 3 Rb (1 at 3.60 and 2 at 3.63 Å)", "Te2": "2 Sm at 3.16 Å, 1 Pr at 3.20 Å and 3 Rb (1 at 3.61 and 2 at 3.64 Å)"}, "lowest_mixture_of_other_formulas": [{"formula": "RbSmTe2", "space_group": "R-3m", "share_of_atoms": 0.667, "formation_energy_eV_per_atom": -1.669, "structure_is_from": "the Materials Project"}, {"formula": "RbPrTe2", "space_group": "R-3m", "share_of_atoms": 0.333, "formation_energy_eV_per_atom": -1.672, "structure_is_by_analogy": true}], "energy_above_that_mixture_meV_per_atom": 1}, "structure": {"cell": {"a": 7.94, "b": 13.752, "c": 8.852, "beta": 107.4}, "sites": [["Rb", "2a", 0, 0, 0], ["Rb", "4g", 0, 0.3349, 0], ["Pr", "2d", 0, 0.5, 0.5], ["Sm", "4h", 0, 0.1669, 0.5], ["Te", "4i", 0.2306, 0, 0.7065], ["Te", "8j", 0.2382, 0.331, 0.7072]], "relaxed_in": "r²SCAN+rVV10", "before_relaxation": {"source": "a calculated one from the Alexandria database", "space_group": "C2/m", "cell": {"a": 8.017, "b": 13.886, "c": 8.978, "beta": 107.32}, "sites": [["Rb", "2a", 0, 0, 0], ["Rb", "4g", 0, 0.3343, 0], ["Pr", "2d", 0, 0.5, 0.5], ["Sm", "4h", 0, 0.1668, 0.5], ["Te", "4i", 0.2303, 0, 0.704], ["Te", "8j", 0.237, 0.3312, 0.7042]]}}, "notes_on_the_results": {"notes": ["Through its 6 Te, Pr shares edges with 6 Sm. Through its 6 Te, Sm shares edges with 3 Pr and 3 Sm. That count leaves out Rb.", "No moments survive from a start with parallel spins.", "The band gap is indirect, from Γ to the zone-boundary point k = (0, 1, 0). The least direct gap lies at a point near k = (0, 0.84, 0). The calculation leaves out spin–orbit coupling, which may narrow its gap. In our tests on 257 tellurides, it took 0.2 eV off the gap in the median, and up to 0.6. Here k is in the reciprocal axes of the conventional cell.", "A further run with spin–orbit coupling gave no result, since in it the electrons did not reach self-consistency."], "on_the_method": {"known_error": "On compounds with a large volume per atom in our tests, it missed measured formation enthalpies by 0.06 eV per atom and volumes by 1.7% on average. Its competing phases and elements may have used any of our builds. Put on one zero, their energies agreed within 0.13 meV per atom in nine of ten, but about one magnetic run in fifty ended in another state."}}, "run_times": {"relaxation_and_ground_state": ["The learned potential PET-OMat, first guess at the structure, which DFT may not use (12 atoms): 7 s on 4 vCPUs (Intel Xeon).", "Our DFT code, r²SCAN+rVV10 single point (12 atoms, 3×3×3 k-mesh, spin-polarised): 39 s on 4 vCPUs (Intel Xeon).", "Our DFT code, r²SCAN+rVV10 relaxation, 2 runs (12 atoms): 5 s (3×3×3 k-mesh, 5 steps) and 17 s (100 k-points, 2 steps) on 16 vCPUs.", "Our DFT code, r²SCAN+rVV10 single point with band energies, 3 runs (12 atoms, 3×3×3 k-mesh): from 12 s (bands at 46 k-points) to 19 s (bands at 65 k-points) on 16 vCPUs (Intel Xeon), summing to 46 s.", "Our DFT code, r²SCAN+rVV10 single point with band energies (12 atoms, 3×3×3 k-mesh, bands at 8 k-points): 19 s on 4 vCPUs (Intel Xeon)."]}}